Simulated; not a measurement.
{"formula": "Zr2CBi2", "space_group": "R-3m", "property": "orbital make-up of the electronic states", "method": {"name": "r²SCAN+rVV10, with Löwdin's projections of the states", "program": "our DFT code", "known_error": "In our tests on 61 crystals, our DFT code and VASP agreed within 0.05 eV on a centre and 1 point on a share nine times in ten, but another choice of orbitals often changes a share by 10 to 60% of itself, and typically moves a centre by 0.1 eV, or by 0.3 for an early metal's d and 0.7 for a metal's p."}, "notes": ["Our DFT code projects the states on free atoms' orbitals, made orthogonal by Löwdin's method, and our own script averages over energy, so counts and shares are approximate.", "A shell's centre is the mean energy of the middle 80% of its filled states, over all its element's atoms, and its marks are the means around their 10% and 90% points. Its count includes its share of the bonds, so a formally empty shell has one too.", "Energies are from the Fermi level, and states are counted down to −17 eV. A shell may have gaps between its marks, so its centre is a mean and needn't be a level. Weight in a distant band can pull a mark far out, and the centre too.", "Densities of states are of both spins, and are converged to about 5%, except beside narrow peaks and in dips. Those at the Fermi level are averaged over about 0.1 eV, so beside a steep edge they take in its tail.", "The rest of the states lies in shells that aren't named, such as most elements' outer s, or in no orbital, as between the atoms. Most metals' empty p shells aren't projected on, so their neighbours' counts and shares take in part of that weight.", "These states are calculated without spin–orbit coupling, which would split Bi 6p."], "caution": "The crystal's structure or ground state is in some doubt; see the notes after the results.", "structure": {"cell": {"a": 3.404, "c": 33.847}, "sites": [["Zr", "6c", 0, 0, 0.3699], ["C", "3a", 0, 0, 0], ["Bi", "6c", 0, 0, 0.2226]], "relaxed_in": "r²SCAN+rVV10", "starting_structure": "a calculated one from the Alexandria database"}, "values": {"filled_shells": {"Zr 4d": {"electrons_per_atom": 2.9, "centre_eV": null, "lower_mark_eV": null, "upper_mark_eV": -0.8}, "C 2p": {"electrons_per_atom": 3.3, "centre_eV": -3.53, "lower_mark_eV": -4.7, "upper_mark_eV": -2.5}, "Bi 6s": {"electrons_per_atom": 1.9, "centre_eV": -10.9, "lower_mark_eV": -12.6, "upper_mark_eV": -6.1}, "Bi 6p": {"electrons_per_atom": 3.2, "centre_eV": -2.75, "lower_mark_eV": -6.1, "upper_mark_eV": -1.0}}, "states_at_the_fermi_level_per_eV_per_atom": 0.32, "mean_states_per_eV_per_atom_in_ranges_from_the_fermi_level": {"−1.5 to 0 eV": 0.4, "−0.3 to 0 eV": 0.26, "0 to 0.3 eV": 0.46, "0 to 1.5 eV": 0.52}, "shares_at_the_fermi_level_percent": {"Zr 4d": 56, "Bi 6p": 35, "C 2p": 3, "Bi 6s": 2, "the rest": 3}, "states_at_the_fermi_level_per_eV_per_atom_of_its_element": {"Zr 4d": 0.45, "C 2p": 0.056, "Bi 6s": 0.018, "Bi 6p": 0.28}}, "ground_state": {"method": "r²SCAN+rVV10", "program": "our DFT code", "energy_above_hull_meV_per_atom": 9, "magnetic_order": "none"}, "notes_on_the_results": {"notes": ["Part of Zr 4d lies far down, among the s bands, which pull its lower mark down to −7.9 eV, and can pull its centre too, which comes out at −2.78 eV, so neither is given as a value.", "Within 1.5 eV of the Fermi level the density of states, per eV and atom and averaged over about 0.1 eV, is highest (0.93) at −1.20 eV. It stays above half of that from −2.28 to −1.07 eV, which reaches beyond those 1.5 eV. Within 1.5 eV of the Fermi level it is lowest (0.24) at −0.50 eV.", "The remaining notes are on the crystal's structure and ground state.", "The crystal's relaxation moved far from the starting structure.", "The crystal's relaxation began in space group C2/m with 5 atoms in the primitive cell, and ended within 0.03 Å of the higher symmetry of space group R-3m."]}, "run_times": {"this_property": ["Our DFT code, r²SCAN+rVV10 single point with density of states (5 atoms, 576 k-points, 2,904-point k-mesh for the density of states): 21 s on 16 vCPUs (AMD EPYC)."]}}